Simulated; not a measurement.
{"material": "Si₀.₉₀₆₂₅Sn₀.₀₉₃₇₅/Si₀.₀₆₂₅Ge₀.₉₃₇₅ on Ge(001)", "family": "junctions of silicon, germanium and tin", "design": {"substrate": "Ge", "face": "001", "first": "Si0.90625Sn0.09375", "second": "Si0.0625Ge0.9375"}, "junction": "Si₀.₉₀₆₂₅Sn₀.₀₉₃₇₅/Si₀.₀₆₂₅Ge₀.₉₃₇₅ on Ge(001)", "substrate": "Ge", "face": "001", "method": "VASP 6.6.1, with our DFT code for larger cells. Each layer is strained to the substrate's lattice and relaxed in r²SCAN+rVV10. Its band edges are HSE06's, plus the shift that spin–orbit coupling gives the valence edge in r²SCAN. A superlattice of the two, relaxed in r²SCAN, lines them up. An alloy's conduction edge is the centre of its lowest unfolded valley. An alloy's valence edge comes from the centre of its cell's three top levels, split again by the standard three-band formula, with its parents' calculated splitting under this strain and the cell's own strength of spin–orbit coupling. For both layers, our DFT code then relaxed the small cell and several random ones of 256 atoms in r²SCAN+rVV10, under the same strain, and calculated their levels in HSE06. The random cells' mean edges take the place of the small cell's. They are lined up with that cell by the mean potential at their atoms. The two programs' energies are matched at the small cell's highest filled and lowest empty levels, and our DFT code's unfolded weights are scaled to match VASP's in the small cell. The superlattice, the spin–orbit shift and the structures that are shown are the small cell's. In each random cell, the top levels that the strain leaves within 0.1 eV of the highest are averaged and split again, and a valley's centre leaves out levels over 1 eV above its median.", "check_against_measurements": {"summary": "Against 19 measured junctions on (001), the barrier for holes missed by 0.10 eV on average, which passed narrowly. Most were measured by only one laboratory each, 17 have pure silicon as one side, and only three differ in tin, by up to 10%. The four barriers for electrons all join silicon to alloys with at most 35% germanium, so those in germanium-rich or tin alloys are unchecked, as are junctions of germanium with its tin alloys, the (110) face and the gaps.", "properties": {"barrier for holes": {"bar": "met", "least_change_taken_as_resolved": "0.2 eV"}, "barrier for electrons": {"bar": "missed, with only four measured junctions against the six needed, though those were 0.05 eV off on average", "least_change_taken_as_resolved": "0.2 eV"}}}, "limits": "The atoms are at rest and the interfaces abrupt. Each layer is taken as coherent and uniform, whether or not it could be grown so. This method's gaps are mostly too small, by up to about 0.3 eV in cubic III–V compounds, 0.5 in cubic II–VI ones and 0.9 in ZnO, so it can close a narrow gap that is really open. The random cells' standard errors are only from the scatter between them, and their edges aren't known to have converged with their size. A widely spread valley's centre is only a rough stand-in for a band edge, since real states lie below it. It depends a little on how the two programs' energies are matched, and on how far up its levels are counted. Alloys of very unlike anions can have partly localised states above their valence edge. The check against measurements was made without the larger cells, so it doesn't test that step.", "definition": "A barrier is the step in energy that a carrier meets in passing from the first layer into the second, as the mean of the superlattice's two interfaces. For electrons it is the second layer's conduction edge less the first's, and for holes the first layer's valence edge less the second's.", "barriers_eV": {"HSE06": {"electrons": 0.552, "holes": -0.377}, "HSE06 with spin–orbit coupling": {"electrons": 0.552, "holes": -0.442}}, "alignment_as_calculated": "of type II, with electrons in the first layer and holes in the second, whose edges lie 0.22 eV apart", "first_layer": {"material": "Si0.90625Sn0.09375", "cell": "one special quasirandom structure of 32 atoms, and 4 random cells of 256 for its edges", "unstrained_a_by_Vegards_law_A": 5.535, "mean_strain_in_plane_percent": 2.08, "strain_along_growth_axis_percent": -1.71, "mean_tensile_stress_in_plane_GPa": 3.4, "mean_bond_lengths_A": {"Si–Si": 2.389, "Si–Sn": 2.546, "Sn–Sn": 2.707}, "band_gap_eV": {"HSE06": 0.678, "HSE06 with spin–orbit coupling": 0.662}, "standard_errors_of_the_random_cells_mean_eV": {"valence_edge": 0.007, "conduction_edge": 0.001, "gap": 0.007}, "HSE06_valleys_above_conduction_edge_eV": {"Δ": [0.33, 0.33, 0.0], "X": [0.44, 0.44, 0.16], "L": [0.89, 0.89, 0.89, 0.89], "Γ": [2.02]}, "splitting_of_top_two_valence_bands_from_its_parents_under_this_strain_eV": 0.226, "small_cells_own_highest_level_above_the_valence_edge_eV": 0.004, "structure_before_relaxing": {"cell_A": [[7.99, 0.0, 0.0], [0.0, 7.99, 0.0], [0.0, 0.0, 10.858]], "symbols": ["Si", "Si", "Si", "Si", "Si", "Si", "Si", "Si", "Si", "Si", "Si", "Si", "Si", "Si", "Si", "Si", "Si", "Si", "Si", "Si", "Si", "Si", "Sn", "Si", "Si", "Si", "Si", "Si", "Si", "Sn", "Si", "Sn"], "positions_A": [[0.0, 0.0, 0.679], [1.998, 0.0, 2.036], [1.998, 1.998, 3.393], [0.0, 1.998, 4.75], [0.0, 0.0, 6.108], [1.998, 0.0, 7.465], [1.998, 1.998, 8.822], [0.0, 1.998, 10.179], [0.0, 3.995, 0.679], [1.998, 3.995, 2.036], [1.998, 5.993, 3.393], [0.0, 5.993, 4.75], [0.0, 3.995, 6.108], [1.998, 3.995, 7.465], [1.998, 5.993, 8.822], [0.0, 5.993, 10.179], [3.995, 0.0, 0.679], [5.993, 0.0, 2.036], [5.993, 1.998, 3.393], [3.995, 1.998, 4.75], [3.995, 0.0, 6.108], [5.993, 0.0, 7.465], [5.993, 1.998, 8.822], [3.995, 1.998, 10.179], [3.995, 3.995, 0.679], [5.993, 3.995, 2.036], [5.993, 5.993, 3.393], [3.995, 5.993, 4.75], [3.995, 3.995, 6.108], [5.993, 3.995, 7.465], [5.993, 5.993, 8.822], [3.995, 5.993, 10.179]]}, "structure_after_relaxing": {"cell_A": [[7.99, 0.0, 0.0], [0.0, 7.99, 0.0], [0.0, 0.0, 10.881]], "symbols": ["Si", "Si", "Si", "Si", "Si", "Si", "Si", "Si", "Si", "Si", "Si", "Si", "Si", "Si", "Si", "Si", "Si", "Si", "Si", "Si", "Si", "Si", "Sn", "Si", "Si", "Si", "Si", "Si", "Si", "Sn", "Si", "Sn"], "positions_A": [[0.044, -0.006, 0.734], [1.983, -0.002, 2.097], [1.979, 1.977, 3.401], [0.02, 1.978, 4.728], [0.022, -0.001, 6.062], [1.977, 0.01, 7.453], [1.989, 1.993, 8.848], [0.131, 1.988, 10.323], [0.022, 4.013, 0.709], [1.982, 3.997, 2.095], [1.997, 6.01, 3.376], [0.038, 6.003, 4.704], [0.132, 3.986, 5.971], [1.972, 3.979, 7.447], [1.885, 5.992, 8.74], [0.032, 6.02, 10.222], [3.959, 0.096, 0.83], [6.01, 0.021, 2.073], [6.011, 1.998, 3.428], [3.973, 1.978, 4.735], [3.976, -0.025, 6.092], [6.016, -0.083, 7.354], [5.986, 1.889, 8.948], [3.852, 1.984, 10.332], [3.974, 3.904, 0.803], [6.008, 3.973, 2.068], [5.991, 5.989, 3.398], [3.955, 6.002, 4.709], [3.857, 4.005, 6.003], [6.008, 4.082, 7.36], [6.122, 6.118, 8.836], [3.981, 6.013, 10.218]]}}, "second_layer": {"material": "Si0.0625Ge0.9375", "cell": "one special quasirandom structure of 32 atoms, and 4 random cells of 256 for its edges", "unstrained_a_by_Vegards_law_A": 5.637, "mean_strain_in_plane_percent": 0.23, "strain_along_growth_axis_percent": -0.19, "mean_tensile_stress_in_plane_GPa": 0.4, "mean_bond_lengths_A": {"Ge–Ge": 2.448, "Si–Ge": 2.409}, "band_gap_eV": {"HSE06": 0.854, "HSE06 with spin–orbit coupling": 0.772}, "standard_errors_of_the_random_cells_mean_eV": {"valence_edge": 0.001, "conduction_edge": 0.001, "gap": 0.001}, "HSE06_valleys_above_conduction_edge_eV": {"L": [0.0, 0.0, 0.0, 0.0], "Δ": [0.18, 0.18, 0.15], "Γ": [0.18], "X": [0.36, 0.36, 0.34]}, "splitting_of_top_two_valence_bands_from_its_parents_under_this_strain_eV": 0.021, "small_cells_own_highest_level_above_the_valence_edge_eV": 0.001, "structure_before_relaxing": {"cell_A": [[7.99, 0.0, 0.0], [0.0, 7.99, 0.0], [0.0, 0.0, 11.25]], "symbols": ["Ge", "Si", "Ge", "Ge", "Ge", "Ge", "Ge", "Ge", "Ge", "Ge", "Ge", "Ge", "Ge", "Ge", "Ge", "Ge", "Ge", "Ge", "Ge", "Ge", "Ge", "Ge", "Ge", "Si", "Ge", "Ge", "Ge", "Ge", "Ge", "Ge", "Ge", "Ge"], "positions_A": [[0.0, 0.0, 0.703], [1.998, 0.0, 2.109], [1.998, 1.998, 3.516], [0.0, 1.998, 4.922], [0.0, 0.0, 6.328], [1.998, 0.0, 7.734], [1.998, 1.998, 9.14], [0.0, 1.998, 10.547], [0.0, 3.995, 0.703], [1.998, 3.995, 2.109], [1.998, 5.993, 3.516], [0.0, 5.993, 4.922], [0.0, 3.995, 6.328], [1.998, 3.995, 7.734], [1.998, 5.993, 9.14], [0.0, 5.993, 10.547], [3.995, 0.0, 0.703], [5.993, 0.0, 2.109], [5.993, 1.998, 3.516], [3.995, 1.998, 4.922], [3.995, 0.0, 6.328], [5.993, 0.0, 7.734], [5.993, 1.998, 9.14], [3.995, 1.998, 10.547], [3.995, 3.995, 0.703], [5.993, 3.995, 2.109], [5.993, 5.993, 3.516], [3.995, 5.993, 4.922], [3.995, 3.995, 6.328], [5.993, 3.995, 7.734], [5.993, 5.993, 9.14], [3.995, 5.993, 10.547]]}, "structure_after_relaxing": {"cell_A": [[7.99, 0.0, 0.0], [0.0, 7.99, 0.0], [0.0, 0.0, 11.253]], "symbols": ["Ge", "Si", "Ge", "Ge", "Ge", "Ge", "Ge", "Ge", "Ge", "Ge", "Ge", "Ge", "Ge", "Ge", "Ge", "Ge", "Ge", "Ge", "Ge", "Ge", "Ge", "Ge", "Ge", "Si", "Ge", "Ge", "Ge", "Ge", "Ge", "Ge", "Ge", "Ge"], "positions_A": [[0.028, 0.001, 0.727], [2.002, 0.004, 2.103], [1.998, 1.969, 3.493], [0.005, 1.994, 4.917], [0.0, 0.005, 6.336], [2.002, 0.005, 7.743], [2.026, 1.998, 9.167], [0.004, 1.993, 10.556], [0.0, 3.995, 0.703], [2.002, 3.991, 2.103], [2.003, 6.021, 3.486], [0.005, 5.997, 4.917], [0.004, 3.991, 6.33], [2.002, 3.99, 7.743], [1.998, 5.993, 9.143], [0.004, 5.998, 10.556], [3.967, 0.028, 0.703], [5.988, 0.004, 2.104], [5.993, 1.997, 3.517], [3.99, 1.993, 4.917], [3.995, 0.0, 6.33], [5.989, 0.005, 7.743], [5.965, 1.993, 9.173], [3.991, 1.993, 10.557], [3.994, 3.968, 0.68], [5.988, 3.991, 2.104], [5.989, 5.993, 3.511], [3.991, 5.997, 4.917], [3.991, 3.995, 6.324], [5.988, 3.99, 7.743], [5.992, 5.997, 9.149], [3.991, 5.997, 10.556]]}}, "superlattice_before_relaxing": {"cell_A": [[7.99, 0.0, 0.0], [0.0, 7.99, 0.0], [0.0, 0.0, 33.201]], "symbols": ["Si", "Si", "Si", "Si", "Si", "Si", "Si", "Si", "Si", "Si", "Si", "Si", "Si", "Si", "Si", "Si", "Si", "Si", "Si", "Si", "Si", "Si", "Sn", "Si", "Si", "Si", "Si", "Si", "Si", "Sn", "Si", "Sn", "Si", "Si", "Si", "Si", "Si", "Si", "Si", "Si", "Si", "Si", "Si", "Si", "Si", "Si", "Si", "Si", "Ge", "Si", "Ge", "Ge", "Ge", "Ge", "Ge", "Ge", "Ge", "Ge", "Ge", "Ge", "Ge", "Ge", "Ge", "Ge", "Ge", "Ge", "Ge", "Ge", "Ge", "Ge", "Ge", "Si", "Ge", "Ge", "Ge", "Ge", "Ge", "Ge", "Ge", "Ge", "Ge", "Si", "Ge", "Ge", "Ge", "Ge", "Ge", "Ge", "Ge", "Ge", "Ge", "Ge", "Ge", "Ge", "Ge", "Ge"], "positions_A": [[0.044, 7.984, 0.734], [1.983, 7.989, 2.097], [1.979, 1.977, 3.401], [0.02, 1.978, 4.728], [0.022, 7.989, 6.062], [1.977, 0.01, 7.453], [1.989, 1.993, 8.848], [0.131, 1.988, 10.323], [0.022, 4.013, 0.709], [1.982, 3.997, 2.095], [1.997, 6.01, 3.376], [0.038, 6.003, 4.704], [0.132, 3.986, 5.971], [1.972, 3.979, 7.447], [1.885, 5.992, 8.74], [0.032, 6.02, 10.222], [3.959, 0.096, 0.83], [6.01, 0.021, 2.073], [6.011, 1.998, 3.428], [3.973, 1.978, 4.735], [3.976, 7.965, 6.092], [6.016, 7.907, 7.354], [5.986, 1.889, 8.948], [3.852, 1.984, 10.332], [3.974, 3.904, 0.803], [6.008, 3.973, 2.068], [5.991, 5.989, 3.398], [3.955, 6.002, 4.709], [3.857, 4.005, 6.003], [6.008, 4.082, 7.36], [6.122, 6.118, 8.836], [3.981, 6.013, 10.218], [0.044, 7.984, 11.615], [1.983, 7.989, 12.978], [1.979, 1.977, 14.282], [0.02, 1.978, 15.609], [0.022, 4.013, 11.59], [1.982, 3.997, 12.976], [1.997, 6.01, 14.257], [0.038, 6.003, 15.585], [3.959, 0.096, 11.711], [6.01, 0.021, 12.954], [6.011, 1.998, 14.309], [3.973, 1.978, 15.616], [3.974, 3.904, 11.684], [6.008, 3.973, 12.949], [5.991, 5.989, 14.279], [3.955, 6.002, 15.59], [0.028, 0.001, 17.048], [2.002, 0.004, 18.424], [1.998, 1.969, 19.814], [0.005, 1.994, 21.238], [0.0, 0.005, 22.657], [2.002, 0.005, 24.064], [2.026, 1.998, 25.488], [0.004, 1.993, 26.877], [0.0, 3.995, 17.025], [2.002, 3.991, 18.425], [2.003, 6.021, 19.808], [0.005, 5.997, 21.238], [0.004, 3.991, 22.651], [2.002, 3.99, 24.064], [1.998, 5.993, 25.464], [0.004, 5.998, 26.877], [3.967, 0.028, 17.025], [5.988, 0.004, 18.425], [5.993, 1.997, 19.838], [3.99, 1.993, 21.238], [3.995, 0.0, 22.651], [5.989, 0.005, 24.064], [5.965, 1.993, 25.495], [3.991, 1.993, 26.878], [3.994, 3.968, 17.001], [5.988, 3.991, 18.425], [5.989, 5.993, 19.832], [3.991, 5.997, 21.238], [3.991, 3.995, 22.645], [5.988, 3.99, 24.064], [5.992, 5.997, 25.47], [3.991, 5.997, 26.877], [0.028, 0.001, 28.301], [2.002, 0.004, 29.677], [1.998, 1.969, 31.067], [0.005, 1.994, 32.491], [0.0, 3.995, 28.278], [2.002, 3.991, 29.678], [2.003, 6.021, 31.061], [0.005, 5.997, 32.491], [3.967, 0.028, 28.278], [5.988, 0.004, 29.678], [5.993, 1.997, 31.091], [3.99, 1.993, 32.491], [3.994, 3.968, 28.254], [5.988, 3.991, 29.678], [5.989, 5.993, 31.085], [3.991, 5.997, 32.491]]}, "superlattice_after_relaxing": {"cell_A": [[7.99, 0.0, 0.0], [0.0, 7.99, 0.0], [0.0, 0.0, 33.201]], "symbols": ["Si", "Si", "Si", "Si", "Si", "Si", "Si", "Si", "Si", "Si", "Si", "Si", "Si", "Si", "Si", "Si", "Si", "Si", "Si", "Si", "Si", "Si", "Sn", "Si", "Si", "Si", "Si", "Si", "Si", "Sn", "Si", "Sn", "Si", "Si", "Si", "Si", "Si", "Si", "Si", "Si", "Si", "Si", "Si", "Si", "Si", "Si", "Si", "Si", "Ge", "Si", "Ge", "Ge", "Ge", "Ge", "Ge", "Ge", "Ge", "Ge", "Ge", "Ge", "Ge", "Ge", "Ge", "Ge", "Ge", "Ge", "Ge", "Ge", "Ge", "Ge", "Ge", "Si", "Ge", "Ge", "Ge", "Ge", "Ge", "Ge", "Ge", "Ge", "Ge", "Si", "Ge", "Ge", "Ge", "Ge", "Ge", "Ge", "Ge", "Ge", "Ge", "Ge", "Ge", "Ge", "Ge", "Ge"], "positions_A": [[-0.014, 7.986, 0.729], [2.003, 7.99, 1.999], [2.009, 1.963, 3.347], [0.027, 1.971, 4.669], [0.028, 7.995, 6.035], [1.975, 0.014, 7.44], [1.988, 1.993, 8.84], [0.138, 1.988, 10.321], [0.001, 3.99, 0.737], [2.003, 3.986, 2.048], [2.0, 6.017, 3.32], [0.052, 6.004, 4.683], [0.14, 3.976, 5.938], [1.969, 3.974, 7.432], [1.883, 5.992, 8.723], [0.036, 6.024, 10.212], [4.012, -0.005, 0.724], [5.989, -0.009, 2.075], [5.984, 1.995, 3.398], [3.97, 1.972, 4.725], [3.972, 7.963, 6.082], [6.02, 7.91, 7.337], [5.985, 1.888, 8.945], [3.845, 1.983, 10.333], [3.996, 3.991, 0.733], [5.989, 3.994, 2.066], [5.991, 5.985, 3.413], [3.942, 6.003, 4.692], [3.851, 4.005, 5.988], [6.013, 4.079, 7.34], [6.125, 6.12, 8.822], [3.977, 6.018, 10.211], [0.057, 7.983, 11.619], [1.976, 7.988, 13.032], [1.968, 2.013, 14.312], [-0.003, 2.002, 15.641], [0.025, 4.019, 11.581], [1.977, 4.008, 12.979], [1.995, 5.986, 14.317], [-0.012, 5.996, 15.605], [3.942, 0.097, 11.724], [6.014, 0.027, 12.933], [6.022, 1.997, 14.292], [3.996, 2.002, 15.591], [3.971, 3.907, 11.682], [6.013, 3.976, 12.936], [5.993, 6.001, 14.25], [4.005, 5.997, 15.6], [0.021, -0.005, 16.995], [1.999, -0.003, 18.383], [1.998, 1.971, 19.775], [0.007, 1.994, 21.218], [0.001, 0.01, 22.656], [2.002, 0.007, 24.073], [2.026, 1.997, 25.508], [0.006, 1.991, 26.908], [-0.013, 4.007, 16.98], [2.0, 4.004, 18.384], [1.999, 6.024, 19.789], [0.006, 6.0, 21.233], [0.005, 3.988, 22.649], [2.002, 3.988, 24.073], [1.998, 5.993, 25.48], [0.006, 5.997, 26.906], [3.972, 0.005, 16.977], [5.988, 0.001, 18.396], [5.991, 1.997, 19.814], [3.986, 1.994, 21.22], [3.993, 0.003, 22.649], [5.988, 0.007, 24.072], [5.964, 1.993, 25.515], [3.99, 1.991, 26.908], [4.005, 3.998, 16.962], [5.988, 4.0, 18.406], [5.989, 5.998, 19.821], [3.987, 6.0, 21.228], [3.988, 3.994, 22.641], [5.987, 3.988, 24.071], [5.992, 5.997, 25.488], [3.989, 5.997, 26.905], [0.03, -0.001, 28.343], [2.003, 0.003, 29.733], [1.998, 1.967, 31.137], [-0.005, 1.993, 32.568], [0.004, 3.993, 28.316], [2.003, 3.987, 29.731], [2.005, 6.017, 31.124], [-0.0, 5.989, 32.559], [3.966, 0.027, 28.319], [5.989, 0.001, 29.726], [5.994, 1.999, 31.141], [4.002, 1.993, 32.565], [3.992, 3.965, 28.291], [5.988, 3.988, 29.717], [5.988, 5.984, 31.135], [3.999, 5.989, 32.564]]}, "run_times": ["r²SCAN+rVV10 relaxation of the 32-atom cell in our DFT code, 2 runs (32 atoms): 14 to 22 s each on 16 vCPUs (Intel Xeon).", "HSE06 levels of the 32-atom cell in our DFT code, 2 runs (32 atoms): 15 to 96 s each on 16 vCPUs (Intel Xeon).", "r²SCAN+rVV10 relaxation of a random cell of 256 atoms in our DFT code, 8 runs (256 atoms): 90 to 431 s each on 32 vCPUs (Intel Xeon).", "HSE06 levels of a random cell of 256 atoms in our DFT code, 4 runs (256 atoms): 15 to 16 s each on one H200.", "HSE06 levels of a random cell of 256 atoms in our DFT code, 4 runs (256 atoms): 26 to 27 s each on one H100."]}